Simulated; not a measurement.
{"formula": "NbCuGaAl", "space_group": "Pmmm", "property": "relaxed structure and formation energy", "method": {"name": "r²SCAN", "program": "dft", "known_error": "On alloys and other crystals with few anions or none in our tests, it missed measured formation enthalpies by 0.05 eV per atom and volumes by 1.5% on average. Its competing phases and elements may have used any of our builds. Put on one zero, their energies agreed within 0.13 meV per atom in nine of ten, but about one magnetic run in fifty ended in another state."}, "notes": ["A learned potential took the relaxation's first steps, and DFT finished it. No distortion of lower symmetry was looked for, except any that an order of spins or orbitals brings, so the crystal may be unstable against one.", "The hull is built from a list of measured and predicted phases of these elements, in the same method. Most of those were relaxed by a learned potential and then loosely by DFT, which in a few left the potential's cell as it was.", "In our tests the cohesive energies of 22 transition metals missed by 0.4 eV per atom on average, and a compound carries its elements' errors in proportion.", "The states at the Fermi level are averaged over about 0.1 eV.", "The formation energy is relative to bcc Nb, fcc Cu, α-Ga and fcc Al.", "Our list of phases has no other structure of this formula, so none was compared."], "values": {"formation_energy_eV_per_atom": -0.362, "energy_above_hull_meV_per_atom": 29, "cohesive_energy_eV_per_atom": 4.55, "band_gap_eV": 0.0, "states_at_fermi_level_per_eV_per_atom": 0.22, "unenhanced_sommerfeld_coefficient_mJ_per_K2_per_mol_of_atoms": 0.51, "density_g_per_cm3": 7.16, "volume_Å3_per_atom": 14.67, "magnetic_order": "none", "dimensions_of_bonding": 3, "is_polar": false, "nearest_neighbours_Å": {"Cu–Al": 2.72, "Nb–Ga": 2.72}, "neighbours": {"Nb": "4 Ga at 2.72 Å, 4 Al at 2.74 Å and 4 Cu at 2.79 Å [cuboctahedron]", "Cu": "4 Al at 2.72 Å, 4 Ga at 2.74 Å and 4 Nb at 2.79 Å [cuboctahedron]", "Ga": "4 Nb at 2.72 Å, 4 Cu at 2.74 Å and 4 Al at 2.79 Å [cuboctahedron]", "Al": "4 Cu at 2.72 Å, 4 Nb at 2.74 Å and 4 Ga at 2.79 Å [cuboctahedron]"}, "shortest_distances_of_other_pairs_Å": {"Nb–Nb": 3.78, "Cu–Cu": 3.78, "Ga–Ga": 3.78, "Al–Al": 3.78}, "lowest_mixture_of_other_formulas": [{"formula": "Nb2CuGa3", "space_group": "Cmcm", "share_of_atoms": 0.339, "formation_energy_eV_per_atom": -0.398, "structure_is_from": "our own calculations"}, {"formula": "Nb2CuAl3", "space_group": "P6_3/mmc", "share_of_atoms": 0.29, "formation_energy_eV_per_atom": -0.482, "structure_is_from": "OQMD"}, {"formula": "Cu9Al4", "space_group": "P-43m", "share_of_atoms": 0.21, "formation_energy_eV_per_atom": -0.23, "structure_is_from": "the Materials Project"}, {"formula": "NbGa2Al", "space_group": "I-4m2", "share_of_atoms": 0.161, "formation_energy_eV_per_atom": -0.421, "structure_is_from": "Alexandria"}], "energy_above_that_mixture_meV_per_atom": 29}, "structure": {"cell": {"a": 3.776, "b": 3.914, "c": 3.971}, "sites": [["Nb", "1a", 0, 0, 0], ["Cu", "1g", 0, 0.5, 0.5], ["Ga", "1f", 0.5, 0.5, 0], ["Al", "1d", 0.5, 0, 0.5]], "relaxed_in": "r²SCAN", "before_relaxation": {"source": "a calculated one from the Alexandria database", "space_group": "Pmmm", "cell": {"a": 3.802, "b": 3.952, "c": 4.003}, "sites": [["Nb", "1a", 0, 0, 0], ["Cu", "1g", 0, 0.5, 0.5], ["Ga", "1f", 0.5, 0.5, 0], ["Al", "1d", 0.5, 0, 0.5]]}}, "notes_on_the_results": {"notes": ["No lower state came from starting with parallel spins."]}, "run_times": {"relaxation_and_ground_state": ["The learned potential PET-MAD, first guess at the structure, which DFT may not use (4 atoms): 15 s on 4 vCPUs (AMD EPYC).", "r²SCAN single point, 4 runs (4 atoms): from 5 s (588 k-points, light settings) to 10 s (588 k-points, spin-polarised, light settings) on 4 vCPUs (AMD EPYC), summing to 31 s.", "r²SCAN relaxation (4 atoms, 640 k-points, 6 steps): 12 s on 4 vCPUs (AMD EPYC).", "r²SCAN relaxation (4 atoms, 3,456 k-points, 5 steps): 13 s on 16 vCPUs (AMD EPYC).", "r²SCAN single point with band energies (4 atoms, 686 k-points, bands at 576 k-points): 14 s on 4 vCPUs (AMD EPYC).", "Together these used 8.3 vCPU-minutes."]}}